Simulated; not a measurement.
{"formula": "C20H16Br2", "space_group": "P-1", "property": "band gap under pressure", "method": {"name": "r²SCAN+rVV10, from cells of slightly less and more volume with the shape and atoms relaxed, at 0 K", "program": "dft", "known_error": "In our tests of r²SCAN on nine mostly stiff crystals without moments, the gap's dE/d ln V was on average 1.0 eV from the measured one and its dE/dP 7 meV per GPa, though a soft crystal's error per GPa can be many times that."}, "notes": ["Its molecules, chains or layers are only weakly bound to one another, so the modulus, and any slope per GPa, is rough.", "The remaining notes are on the crystal's structure and ground state.", "In a crystal of molecules, the gap in r²SCAN+rVV10 was typically 35 to 45% narrower than by G₀W₀ in our tests."], "values": {"gap_slope_with_pressure_meV_per_GPa": -140, "gap_slope_with_log_volume_eV": 1.58, "least_direct_gap_slope_with_log_volume_eV": 1.06, "hydrostatic_bulk_modulus_GPa": 11.3}, "structure": {"cell": {"a": 4.231, "b": 7.487, "c": 12.464, "alpha": 94.97, "beta": 98.7, "gamma": 95.92}, "sites": [["C", "2i", -0.0026, 0.315, 0.4816], ["C", "2i", 0.0329, 0.6094, 0.4143], ["C", "2i", 0.0303, 0.422, 0.3976], ["C", "2i", 0.0524, 0.1844, 0.8553], ["C", "2i", 0.0751, 0.7276, 0.3273], ["C", "2i", 0.1091, 0.3032, 0.778], ["C", "2i", 0.1821, 0.9628, 0.169], ["C", "2i", 0.3064, 0.8796, 0.3511], ["C", "2i", 0.3614, 0.9959, 0.2734], ["C", "2i", 0.3748, 0.4522, 0.8095], ["H", "2i", 0.0013, 0.1703, 0.4665], ["H", "2i", 0.0589, 0.3588, 0.3185], ["H", "2i", 0.1991, 0.21, 0.9356], ["H", "2i", 0.227, 0.0521, 0.1077], ["H", "2i", 0.4528, 0.9011, 0.4314], ["H", "2i", 0.4558, 0.5134, 0.7412], ["H", "2i", 0.4244, 0.5859, 0.1356], ["H", "2i", 0.4517, 0.8904, 0.707], ["Br", "2i", 0.2372, 0.6568, 0.899]], "relaxed_in": "r²SCAN+rVV10", "starting_structure": "a measured one from the Crystallography Open Database"}, "ground_state": {"method": "r²SCAN+rVV10", "program": "dft", "energy_above_hull_meV_per_atom": 137, "band_gap_eV": 3.21, "magnetic_order": "none"}, "notes_on_the_results": {"notes": ["With 2% less and more volume (steps of 0.02 in ln V), and the shape and atoms relaxed, the pressure changes by +0.25 and −0.21 GPa, which is a bulk modulus of 11.3 GPa. Each 1% of volume changes a by 0.60%, b by 0.27% and c by 0.14%, and the angles too.", "The r²SCAN+rVV10 gap changes by −32 meV when squeezed and by +31 meV when stretched, so dE/d ln V is 1.58 eV and dE/dP is −139.5 meV per GPa.", "The least direct gap changes by −21 meV when squeezed and by +21 meV when stretched, so its dE/d ln V is 1.06 eV and its dE/dP is −94.1 meV per GPa."]}, "run_times": {"this_property": ["r²SCAN+rVV10 relaxation in a fixed cell, 11 runs (38 atoms, 108 k-points): from 15 s (1 step) to 50 s (8 steps) on 16 vCPUs, summing to 5.0 min.", "r²SCAN+rVV10 single point with band energies, 3 runs (38 atoms, 30 k-points): from 8 s (bands at 50 k-points) to 10 s (bands at 46 k-points) on 16 vCPUs, summing to 27 s.", "Together these used 86 vCPU-minutes."]}}